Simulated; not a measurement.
{"property": "core-level binding energies and their shifts (XPS)", "surface": "β-Si₃N₄(0001) with 6.0 NH₂ and 6.0 NH per nm²", "species": "HCOOH (formic acid), adsorbed whole. No atom of it is within bonding distance of the surface. It donates 1 hydrogen bond and accepts 1 hydrogen bond.", "structure_from": "r²SCAN+rVV10 in our DFT code relaxed it, after a search with a learned potential. It's the lowest structure found in which the adsorbate stays whole, and its reactions, which may lead lower, weren't searched for. In that functional it lies at -0.76 eV from the clean slab and the free adsorbate.", "series": ["Core levels after adsorption of the carboxylic acids, RCOOH, on β-Si₃N₄(0001) with 6.0 NH₂ and 6.0 NH per nm², changing the group R", "Core levels after adsorption of HCOOH on NHx-ended nitrides, changing the nitride", "Core levels after adsorption of HCOOH on the metals, nitrides and oxides that meet in selective deposition, changing the surface", "Core levels after adsorption of HCOOH on β-Si₃N₄(0001), changing how the surface is ended"], "slab": "The slab was cut from the bulk crystal, with five atomic planes. Its lowest layers are held at the bulk's places, and their cut bonds are capped with H. Its top was annealed with the learned potential PET-MAD-S 1.6, and r²SCAN+rVV10 then chose among several forms. Here its cell has 45 Si, 69 N, 47 H, 2 O and C in all, on 1.50 nm², which makes 0.67 of the added species per nm². The crystal's own narrow channels run straight through the slab, to its held back.", "definition": "A binding energy is the energy that takes one electron out of that atom's core shell, with the other electrons relaxed and the nuclei held, as in the main line of an X-ray photoelectron spectrum (XPS). It counts from the clean face's vacuum level, with the substrate's own lines held where they are on the clean face, as spectra are aligned in practice. A measured spectrum counts from the sample's Fermi level, and so lies several eV lower, so it's the distances between the lines here, the substrate's included, that compare with one. A shift is this line less the other, so that a positive one is a higher binding energy. Its initial-state part is the change in the depth of the shell's Kohn–Sham level without a hole, and its final-state part is the rest, which is negative where the hole is better screened. Satellites, multiplets and vibrations are left out.", "method": "Plane-wave PAW DFT in VASP 6.6.1, in r²SCAN, HSE06 and PBEsol, all on that one structure, with a cutoff of 450 eV, real-space projectors, Gaussian smearing of 0.05 eV, the Γ point, and the Coulomb kernel cut off across the vacuum. The PAW files are Si_GW, N_GW, H, O and C. Each energy is the difference of two self-consistent total energies, with and without the hole (ΔSCF). The hole is spherical and has no spin, and the rest of the core is frozen. The runs have no spin. The electron leaves the slab. Our own classical correction turns the thin slab, with a hole in every cell, into a thick solid with one hole. It treats the hole as a charge in a layered dielectric (after Komsa and Pasquarello, Phys. Rev. Lett. 110, 095505, 2013), whose permittivity is the slab's own answer to a field in r²SCAN. With a hole the bands' fillings are held, with few or no empty bands, so VASP's warnings of too few bands and of their order are expected. The energy is minimised until a step gains under 3 meV, or for at most 16 steps (twice, if those still gain over 30), in PBEsol from the ground state's orbitals, and then in each other functional from the last one's. That aims at the state which grows out of the ground state, though where the hole pulls an empty level down, electrons can drift into it. Charges are Bader's, from critic2, and count the hole's own. They're only a rough guide to a shift, since a hole makes its atom's basin swell, and the border between two atoms of one element moves easily. So a species' gain of Bader electrons overstates what the hole draws from the slab, most of all where its atom is bonded to the surface. A bond here is a distance within about 0.4 Å of the sum of two covalent radii.", "scale": "The calculation gives only differences, so each functional is made to match one measured line of each element, which no shift depends on: O 1s at 539.9 eV in H2O gas (as given by Ozaki et al., 2016); C 1s at 290.84 eV in CH4 gas (as given by Wang and Chong, 2025); N 1s at 405.52 eV in NH3 gas (as given by Jana and Herbert, 2023); Si 2p3/2 at 107.1 eV in SiH4 gas (our estimate from the 107.3 eV that Ozaki et al., 2016 give for Si 2p, which we take for the doublet's centre).", "known_errors": "Our lab check was on OH, water and small molecules on oxides, half of them on TiO₂. r²SCAN missed 14 measured shifts between two lines of one element in one sample by 0.30 eV on average, or 11% of their mean size (HSE06 by 0.31 eV and PBEsol by 0.29 eV), and by 1.1 at most, and had the right sign in 14 of the 14 of 0.2 eV or more. It missed 4 distances between lines of unlike elements by 0.34 eV on average, or 0.16% (HSE06 by 0.26 eV and PBEsol by 0.53 eV), and by 0.5 at most. That met our own marks. It had no case like this one, with such a species on this sort of substrate, so these values' errors may be larger. On the molecules by which we chose the PAW files, r²SCAN's shifts differed on average from those of all-electron PySCF, whose whole core relaxes, by 0.03 eV for O (2%; 8 molecules; 0.05 eV in the final-state part alone), 0.05 eV for C (1%; 10 molecules; 0.03 eV in the final-state part alone), 0.04 eV for N (1%; 8 molecules; 0.02 eV in the final-state part alone) and 0.18 eV for Si (7%; 6 molecules; 0.11 eV in the final-state part alone). In tests on a few insulators and semiconductors, a line moved by 0.03 eV on average and 0.16 at most with the holes twice as far apart, at the same coverage (21 holes, in PBEsol); by 0.03 eV on average and 0.10 at most with a thicker slab (9 holes, in PBEsol); by 0.01 eV on average and 0.08 at most with a finer k-mesh (15 holes, in PBEsol); by 0.03 eV on average and 0.13 at most with a cutoff of 600 eV and exact projectors (9 holes, in r²SCAN). Between our thin slabs of one compound, the distance of the substrate's own lines from each other varies by up to about 0.4 eV (0.7 in SrTiO₃). No shift of a surface species from a free molecule was checked against measurements, and such a one also has the error of the face's vacuum level. The lines are for this coverage, and include the field of the species in the other cells. In three PBEsol tests outside metals, a quarter of the coverage moved a line by 0.14 to 0.37 eV, or 14 to 27% of the species' change to the vacuum level. A line also depends on its structure: bonds 0.02 Å shorter moved one molecule's Hf 4f by 0.22 eV.", "substrate": {"about": "Its own lines are of a hole on one atom near the clean slab's middle, which is only 4 Å under its outermost atoms, moved by their initial-state shifts to the mean of that element's atoms there.", "binding_energy_eV": {"Si 2p3/2": {"r²SCAN": 104.67, "HSE06": 104.68, "PBEsol": 104.55}, "N 1s": {"r²SCAN": 400.42, "HSE06": 400.44, "PBEsol": 400.55}}, "standard_deviation_of_those_atoms'_levels_in_r²SCAN_eV": {"Si": 0.05, "N": 0.1}, "electronic_permittivity_in_the_slab's_middle_in_r²SCAN": 4.1, "change_of_the_vacuum_level_from_the_clean_face's_in_r²SCAN_eV": 0.44}, "lines": [{"line": "O 1s", "atom": "O1", "which_is": "O in HCOOH (which has no bond to the surface), bonded to H and C", "atoms_like_it_with_itself": 1, "bond_lengths_ang": {"H": [1.07], "C": [1.31]}, "hydrogen_bonds": ["donated to N, 1.52 Å from the H"], "height_over_the_clean_face's_outermost_heavy_atom_ang": 2.1, "binding_energy_eV": {"r²SCAN": 537.09, "HSE06": 537.06, "PBEsol": 537.08}, "shifts": [{"from": "free HCOOH's O bonded to H and C", "eV": {"r²SCAN": -3.67, "HSE06": -3.69, "PBEsol": -3.68}, "initial-state_part_in_r²SCAN_eV": -1.89, "final-state_part_in_r²SCAN_eV": -1.78}], "in_r²SCAN": {"bader_charge_without_and_with_the_hole_e": [-1.25, -0.71], "species'_gain_of_bader_electrons_with_the_hole": 0.17, "correction_for_the_hole's_images_already_included_eV": 2.41}}, {"line": "C 1s", "atom": "C2", "which_is": "C in HCOOH (which has no bond to the surface), bonded to H and 2 O", "atoms_like_it_with_itself": 1, "bond_lengths_ang": {"H": [1.1], "O": [1.22, 1.31]}, "height_over_the_clean_face's_outermost_heavy_atom_ang": 2.7, "binding_energy_eV": {"r²SCAN": null, "HSE06": null, "PBEsol": null}}, {"line": "O 1s", "atom": "O3", "which_is": "O in HCOOH (which has no bond to the surface), bonded to C", "atoms_like_it_with_itself": 1, "bond_lengths_ang": {"C": [1.22]}, "hydrogen_bonds": ["accepted from N, 2.14 Å from the H"], "height_over_the_clean_face's_outermost_heavy_atom_ang": 2.2, "binding_energy_eV": {"r²SCAN": 536.29, "HSE06": 536.26, "PBEsol": 536.33}, "shifts": [{"from": "free HCOOH's O bonded to C", "eV": {"r²SCAN": -2.59, "HSE06": -2.61, "PBEsol": -2.63}, "initial-state_part_in_r²SCAN_eV": -1.2, "final-state_part_in_r²SCAN_eV": -1.39}], "in_r²SCAN": {"bader_charge_without_and_with_the_hole_e": [-1.22, -0.68], "species'_gain_of_bader_electrons_with_the_hole": 0.11, "correction_for_the_hole's_images_already_included_eV": 2.44}}], "agreement_of_the_functionals": {"shifts_whose_sign_they_agree_on": 2, "shifts_whose_sign_they_disagree_on": 0, "their_mean_span": "0.03 eV, or 1% of the shifts' mean size"}, "structure": {"about": "In Å, with z along the outward normal. The atoms with lines are numbered, and the rest of the species and the slab's nearest atoms follow.", "cell_ang": [[13.158, 0.0, 0.0], [-6.579, 11.395, 0.0], [0.0, 0.0, 22.0]], "atoms": ["O1 0.00 0.00 0.00", "C2 1.15 0.37 0.51", "O3 2.25 0.10 0.07", "H 0.18 -0.60 -0.87", "H 1.02 0.98 1.42", "N 0.63 -1.42 -2.07", "H 1.61 -1.46 -1.81", "H 2.80 1.68 -1.27", "H 0.30 -2.38 -2.13", "H -0.69 1.86 -1.30", "Si 0.29 -0.57 -3.57", "H -1.73 0.30 -2.95", "H -2.53 -1.43 -1.98", "N 0.96 1.00 -3.40", "N 3.12 2.12 -2.13", "N -1.40 -0.39 -3.63", "H 3.38 -0.89 -2.80", "N -1.09 2.27 -2.14", "H 5.07 -0.60 -1.82"]}, "run_times": ["the ground state of a slab in VASP, in PBEsol and then r²SCAN and then HSE06, with its answer to a field (164 atoms): 1,166 s on 16 vCPUs (Intel Xeon).", "a core hole of a slab in VASP, in PBEsol and then r²SCAN and then HSE06, 3 runs (164 atoms): 1,068 to 1,373 s each on 16 vCPUs (AMD EPYC, Intel Xeon)."]}